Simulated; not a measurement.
{"formula": "Li2EuGe", "space_group": "Pmmn", "property": "relaxed structure and formation energy", "method": {"name": "r²SCAN", "program": "dft", "known_error": "On alloys and other crystals with few anions or none in our tests, it missed measured formation enthalpies by 0.05 eV per atom and volumes by 1.5% on average. Its competing phases and elements may have used any of our builds. Put on one zero, their energies agreed within 0.13 meV per atom in nine of ten, but about one magnetic run in fifty ended in another state."}, "notes": ["A learned potential took the relaxation's first steps, and DFT finished it. No distortion of lower symmetry was looked for, except any that an order of spins or orbitals brings, so the crystal may be unstable against one.", "The hull is built from a list of measured and predicted phases of these elements, in the same method. Most of those were relaxed by a learned potential and then loosely by DFT, which in a few left the potential's cell as it was.", "The states at the Fermi level are averaged over about 0.1 eV.", "r²SCAN puts Eu's filled 4f levels too high, which narrows the gap of a compound of divalent Eu or closes it, and its volume can be 5% too small.", "r²SCAN can choose the wrong magnetic order in a metal."], "structure": {"origin_choice": 2, "cell": {"a": 4.612, "b": 5.931, "c": 6.445}, "sites": [["Li", "4e", 0.25, 0.0267, 0.0978], ["Eu", "2a", 0.25, 0.25, 0.5728], ["Ge", "2b", 0.25, 0.75, 0.7676]], "relaxed_in": "r²SCAN", "before_relaxation": {"source": "a calculated one from the Alexandria database", "space_group": "Pmmn", "origin_choice": 2, "cell": {"a": 4.611, "b": 5.968, "c": 6.452}, "sites": [["Li", "4e", 0.25, 0.0266, 0.0987], ["Eu", "2a", 0.25, 0.25, 0.5756], ["Ge", "2b", 0.25, 0.75, 0.767]]}}, "values": {"formation_energy_eV_per_atom": -0.491, "energy_above_hull_meV_per_atom": 0, "cohesive_energy_eV_per_atom": 2.79, "band_gap_eV": 0.0, "states_at_fermi_level_per_eV_per_atom": 0.39, "unenhanced_sommerfeld_coefficient_mJ_per_K2_per_mol_of_atoms": 0.91, "density_g_per_cm3": 4.49, "volume_Å3_per_atom": 22.03, "magnetic_order": "ferromagnetic", "kind_of_order_is_decided_in_this_method": true, "net_moment_μB_per_formula_unit": 7.01, "dimensions_of_bonding": 3, "is_polar": false, "nearest_neighbours_Å": {"Li–Li": 2.65, "Li–Ge": 2.69, "Eu–Ge": 3.18}, "neighbours": {"Li": "4 Li (3 at 2.65 and 1 at 3.28 Å), 3 Ge (1 at 2.69 and 2 at 2.80 Å) and 4 Eu (1 at 3.34, 2 at 3.54 and 1 at 3.63 Å)", "Eu": "4 Ge (2 at 3.18 and 2 at 3.22 Å), 8 Li (2 at 3.34, 4 at 3.54 and 2 at 3.63 Å) and 4 Eu at 3.87 Å", "Ge": "6 Li (2 at 2.69 and 4 at 2.80 Å) and 4 Eu (2 at 3.18 and 2 at 3.22 Å)"}, "lowest_mixture_of_other_formulas": [{"formula": "Li15Ge4", "space_group": "I-43d", "share_of_atoms": 0.594, "formation_energy_eV_per_atom": -0.357, "structure_is_from": "the Materials Project"}, {"formula": "Eu2Ge", "space_group": "Pnma", "share_of_atoms": 0.375, "formation_energy_eV_per_atom": -0.693, "structure_is_from": "the Materials Project"}, {"formula": "Li", "share_of_atoms": 0.031}], "energy_above_that_mixture_meV_per_atom": -19}, "notes_on_the_results": {"notes": ["The formation energy is relative to bcc Li, distorted bcc Eu (antiferromagnetic in r²SCAN) and diamond Ge.", "Another structure of this formula, one from the Materials Project in space group Fm-3m, lies 36 meV per atom above the crystal.", "The relaxed crystal is itself among the listed phases, one from Alexandria."]}, "run_times": {"relaxation_and_ground_state": ["The learned potential PET-OMat, first guess at the structure, which DFT may not use (8 atoms): 10 s on 4 vCPUs (AMD EPYC).", "r²SCAN single point, 8 runs (8 atoms, spin-polarised): from 12 s (54 k-points) to 34 s (300 k-points, light settings) on 4 vCPUs (Intel Xeon), summing to 3.2 min.", "r²SCAN single point, 14 runs (spin-polarised): from 11 s (16 atoms, 140 k-points, light settings) to 78 s (32 atoms, 144 k-points) on 16 vCPUs (Intel Xeon), summing to 5.3 min.", "r²SCAN relaxation, 2 runs (spin-polarised): 18 s (8 atoms, 240 k-points, 6 steps) and 91 s (32 atoms, 60 k-points, 5 steps) on 16 vCPUs (Intel Xeon).", "r²SCAN single point with band energies (8 atoms, 576 k-points, bands at 220 k-points, spin-polarised): 32 s on 16 vCPUs (Intel Xeon).", "Together these used 2.3 vCPU-hours."]}}